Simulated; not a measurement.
{"series": "Guests making the same hops into vacancies of amorphous TaC, in which only the guest changes", "guest": "Au", "host": "amorphous TaC", "what": "One Au atom on a site of Ta, hopping into a vacancy of that site's element beside it. A real glass needn't diffuse by vacancies, which can close up, above all when it's warm.", "method": "Plane-wave PAW DFT in our DFT code, in neutral cells at the host's own lattice, with a Gaussian smearing of 0.1 eV and no vibrational terms. r²SCAN relaxed the atoms to about 0.025 eV/Å, and ran climbing-image elastic bands to 0.06, at the one k-point (¼, ¼, ¼) and without the program's default test that a top has only one unstable direction. Its energies are single points with a search for lower electronic states, on a shifted 2×2×2 mesh, with a smooth cutoff centred on 510 eV, and are extrapolated to no smearing. PBEsol and RPBE have the same structures, scaled to the host's volume in that functional, with no relaxation or search of their own, so a very low barrier can come out negative. They start from r²SCAN's state, or for a foreign guest from V to Ni afresh, with a moment on it.", "search": "The learned potential PET-MAD-S 1.6 tried 24 random vacancies, each with up to three of its nearest like atoms. 20 stayed open at both ends of a hop with a barrier, and each took its easiest such hop. r²SCAN ran 12 of them for the host's own atom, and these are among those that it confirmed. So they aren't a fair sample of all its sites, and probably favour that atom over a guest. A guest starts from that atom's band. The potential also relaxed three bowed paths for it, and r²SCAN ran the lowest that went another way, if that was about as low. Other neighbours' hops, and the vacancy's way back round the guest, weren't tried.", "definitions": "The substitution energy is that of exchanging a host atom for the guest, with both elements as reservoirs. It and the binding count from any lower state to which the host relaxed once its atom was put back (host_settled_by_eV). A vacancy's formation energy is against its own element too. The binding is positive where the guest makes the vacancy cheaper to form. The barrier is the path's top over its start. The activation over the host's own atom is the guest's barrier, less that atom's on the same hop and less the binding. An element's reference is its crystal, relaxed in each functional: face-centred cubic Au; body-centred cubic Ta. A rate is (kT/h) exp(−barrier/kT), with that prefactor assumed, for a guest that is already at the start. It ignores the hop back, and so is no rate of diffusion. Neighbours lie within 0.45 Å of the sum of the two covalent radii. Charges and volumes are Bader's, and are null where the program warned of unstable basins at or beside the guest, and for Be, whose charges proved erratic. Moments are Hirshfeld's, and in a host that is otherwise no magnet a small one on the cell alone may be an artefact. atoms_near lists those within 3.6 Å of the guest, by their x, y and z from it in Å. band is at the one k-point, and gives each image's distance of the guest from its start in Å, and its energy in eV. Of the other bands, an unfinished one was usually stopped as too high, so its top is no saddle, and one to no well ends under 0.05 eV below its top. band's_warnings are the program's own codes. estimated_change_at_a_relaxed_volume_eV comes from the pressures and the bulk modulus, and isn't included in any value.", "lab_check": "This sort of host hasn't been checked. In metallic glasses, changes between guests in the main method's mean activation over the host's own atom missed those in measured activation energies of diffusion by 105% of their size.", "known_errors": "Sites differ, and one guest's barriers in one host scatter by a median 60% of their mean. A missed path leaves a barrier too high. Twice as many bowed paths from another seed moved 48 barriers by a mean of 0.000 eV (0.0% of their mean size). Going from the one k-point to the mesh moved 1309 barriers of voids and vacancies by a mean of 0.05 eV (5% of their mean size), and a 3×3×3 mesh then moved 16 voids' barriers by a mean of 0.02 eV (1% of their mean size). VASP's r²SCAN, on the same structures, differed from 23 barriers by a mean of 0.005 eV (0.5% of their mean size). The test of a top's order left 13 voids' barriers unchanged, 12 of them in metallic glasses. Three more, in trial cells of nitrides, gave no comparison, as the repeat found a lower start. No larger cell was tried.", "the_host": {"cells": "3 periodic cells with no surface, chosen from four or five for a low energy and no strong Bragg peak, though so small a cell can be partly ordered or demixed. Learned potentials quenched them from the melt (NEP89, under 1 GPa, at about 800 K/ps; PET-MAD-S 1.6 at about 400 K/ps). The learned PET-MAD-S 1.6 annealed each briefly and kept whichever of 440 or more local disturbances, swaps of unlike atoms among them, lowered it, and r²SCAN relaxed it to about zero stress. Such a glass can still settle further, and a deposited film can be more porous, less pure or crystalline.", "atoms_in_a_cell": {"C": 56, "Ta": 56}, "in_r²SCAN_without_spin": {"density_g_cm3": 13.17, "one_cell's_rough_bulk_modulus_GPa": 240, "states_at_the_Fermi_level_per_eV_and_atom": 0.29, "mean_Bader_charges_e": {"C": -1.66, "Ta": 1.66}}}, "over_the_hops": {"on_Ta_sites": {"substitution_energy_eV": {"count": 4, "mean": {"r²SCAN": 3.36, "PBEsol": 3.35, "RPBE": 3.17}, "r²SCAN's_range": [2.67, 4.4], "r²SCAN's_standard_error": 0.39, "methods'_agreement_beyond_0.05_eV": {"on_each_member's_sign": {"agree": 4, "disagree": 0}, "on_each_pair's_order": {"agree": 5, "disagree": 0, "too_close_to_tell": 1}}}, "activation_over_the_host's_own_atom_eV": null}}, "hops": [{"hop": 1, "cell": 1, "between_sites_of": "Ta", "no_binding": "The guest's places with and without the vacancy are 1.2 Å apart, so the difference between two sites might count as binding.", "doubts": ["Some of these results are doubtful; see the notes after them."], "substitution_energy_eV": {"r²SCAN": 2.9, "PBEsol": 2.9, "RPBE": 2.76}, "barrier_of_the_host's_own_atom_eV": {"r²SCAN": 0.95, "PBEsol": 1.05, "RPBE": 0.99}, "in_r²SCAN": {"with_no_vacancy": {"distance_from_the_site_Å": 0.4, "neighbours": {"C": {"count": 2, "shortest_Å": 2.26, "mean_Å": 2.29}, "Ta": {"count": 9, "shortest_Å": 2.85, "mean_Å": 3.07}}, "charge_e": -0.54, "volume_Å³": 20.4, "moment_μB": 0.0}, "at_the_start": {"neighbours": {"C": {"count": 3, "shortest_Å": 2.18, "mean_Å": 2.22}, "Ta": {"count": 5, "shortest_Å": 3.01, "mean_Å": 3.06}}, "charge_e": -0.01, "volume_Å³": 20.7, "moment_μB": 0.0, "atoms_near": "C -0.74 -0.21 2.04; C -1.18 -1.56 -1.04; C 1.36 1.73 -0.49; C -2.15 1.35 -1.35; Ta 1.85 0.62 -2.29; Ta -1.26 -0.13 -2.77; Ta -0.48 2.66 -1.42; Ta 0.42 -2.47 -1.79; Ta 0.72 2.81 1.22; C 2.06 -1.33 2.29; C -3.06 0.35 -1.57; C 0.69 -1.01 -3.27; C 3.39 -0.27 -0.94"}, "at_the_top": {"neighbours": {"C": {"count": 2, "shortest_Å": 1.99, "mean_Å": 2.05}, "Ta": {"count": 5, "shortest_Å": 2.93}}, "charge_e": -0.08, "volume_Å³": 22.4, "moment_μB": 0.0, "atoms_near": "C -0.02 0.69 1.87; C -0.74 -1.18 -1.59; Ta 1.07 -1.84 -2.01; C -1.53 1.96 -1.56; Ta -1.32 -2.62 -0.10; Ta -0.70 0.48 -3.02; Ta -2.04 0.02 2.50; C -2.48 1.01 -1.82; C 2.00 2.46 -0.74; C 0.89 -3.22 -0.35; C 2.68 -0.59 2.09; Ta 0.92 -0.67 3.26; C -3.23 0.94 1.01; Ta 2.18 -2.50 1.22; Ta 2.41 1.15 -2.40"}, "moving_most_across_the_top": "Ta, 3.6 Å from the guest", "at_the_end": {"neighbours": {"C": {"count": 2, "shortest_Å": 1.98, "mean_Å": 2.04}, "Ta": {"count": 5, "shortest_Å": 2.85, "mean_Å": 3.11}}, "charge_e": -0.04, "volume_Å³": 22.3, "moment_μB": 0.0}, "jump_Å": 1.09, "neighbours_left_behind": 4, "other_atoms_that_moved_over_1_Å": [], "band": [[0.0, 0.0], [0.1, 0.04], [0.3, 0.1], [0.5, 0.1], [0.9, 0.12], [1.0, 0.13], [1.1, 0.11]], "moved_with_spin": false, "rise_in_the_cell's_pressure_from_start_to_top_GPa": 0.25, "estimated_change_at_a_relaxed_volume_eV": {"barrier": 0.0}}, "notes_on_the_results": {"doubts": ["The end lies under 0.05 eV below the top, on the band or in the single points, so the guest may fall straight back.", "At the end, the guest lies over 1 Å from its place in the hop of the host's own atom."]}}, {"hop": 2, "cell": 2, "between_sites_of": "Ta", "no_binding": "The guest's places with and without the vacancy are 2.2 Å apart, so the difference between two sites would count as binding.", "doubts": ["At the start, the guest lies over 1 Å from its place in the hop of the host's own atom.", "Some of these results are doubtful; see the notes after them."], "substitution_energy_eV": {"r²SCAN": 3.47, "PBEsol": 3.47, "RPBE": 3.33}, "barrier_of_the_host's_own_atom_eV": {"r²SCAN": 1.48, "PBEsol": 1.48, "RPBE": 1.42}, "vacancy's_formation_energy_with_no_guest_eV": {"r²SCAN": 2.58, "PBEsol": 2.63, "RPBE": 2.32}, "in_r²SCAN": {"with_no_vacancy": {"distance_from_the_site_Å": 0.3, "neighbours": {"C": {"count": 3, "shortest_Å": 2.13, "mean_Å": 2.31}, "Ta": {"count": 10, "shortest_Å": 2.87, "mean_Å": 3.13}}, "charge_e": -0.14, "volume_Å³": 17.5, "moment_μB": 0.0}, "at_the_start": {"neighbours": {"C": {"count": 3, "shortest_Å": 2.06, "mean_Å": 2.13}, "Ta": {"count": 6, "shortest_Å": 2.71, "mean_Å": 2.88}}, "charge_e": -0.05, "volume_Å³": 18.2, "moment_μB": 0.0, "atoms_near": "C 0.26 1.74 -1.07; C -1.55 -1.43 0.31; C 1.54 -1.14 1.07; C 0.09 1.62 2.10; Ta 0.25 -2.66 0.44; Ta 1.78 2.16 0.41; Ta -1.17 2.57 0.35; Ta -1.38 1.09 -2.36; Ta -2.92 0.11 0.47; Ta -1.66 -1.75 -1.81; C 0.39 -2.61 -1.63; C 0.00 0.63 3.09; C 3.27 0.83 -0.17; C -3.10 -0.05 -1.77"}, "at_the_top": {"neighbours": {"C": {"count": 4, "shortest_Å": 2.15, "mean_Å": 2.26}, "Ta": {"count": 7, "shortest_Å": 2.85, "mean_Å": 3.04}}, "charge_e": -0.12, "volume_Å³": 19.7, "moment_μB": 0.0, "atoms_near": "C 1.82 -0.99 -0.58; C 0.17 1.38 1.68; C -1.18 -1.21 -1.44; C 0.93 2.29 0.14; Ta 0.55 -2.46 -1.35; Ta -1.85 1.86 1.18; Ta -2.53 0.27 -1.34; Ta -0.17 -0.20 3.03; Ta -0.68 2.77 -1.39; Ta 2.49 -1.50 1.31; Ta 2.10 1.97 -1.62; C 0.46 1.69 -2.88; C -3.30 0.48 0.77"}, "moving_most_across_the_top": "C, 2.5 Å from the guest", "at_the_end": {"neighbours": {"C": {"count": 2, "shortest_Å": 2.1, "mean_Å": 2.11}, "Ta": {"count": 7, "shortest_Å": 2.9, "mean_Å": 3.12}}, "charge_e": -0.16, "volume_Å³": 21.9, "moment_μB": 0.0}, "jump_Å": 2.14, "neighbours_left_behind": 4, "other_atoms_that_moved_over_1_Å": ["C 1.6", "C 1.4"], "band": [[0.0, 0.0], [0.8, 0.2], [1.2, 0.12], [1.7, 0.28], [1.9, 0.22], [1.8, 0.72], [1.9, -0.3], [2.1, -0.32], [2.1, -0.41]], "band's_warnings": ["neb_end_point"], "moved_with_spin": false, "rise_in_the_cell's_pressure_from_start_to_top_GPa": 0.66, "estimated_change_at_a_relaxed_volume_eV": {"barrier": 0.01}}, "notes_on_the_results": {"doubts": ["At the end, the guest lies over 1 Å from its place in the hop of the host's own atom."]}}, {"hop": 3, "cell": 2, "between_sites_of": "Ta", "no_binding": "The guest's places with and without the vacancy are 1.2 Å apart, so the difference between two sites might count as binding.", "doubts": ["At the start, the guest lies over 1 Å from its place in the hop of the host's own atom.", "Some of these results are doubtful; see the notes after them."], "substitution_energy_eV": {"r²SCAN": 4.4, "PBEsol": 4.17, "RPBE": 4.04}, "barrier_of_the_host's_own_atom_eV": {"r²SCAN": 1.49, "PBEsol": 1.47, "RPBE": 1.4}, "vacancy's_formation_energy_with_no_guest_eV": {"PBEsol": 3.8, "RPBE": 3.34}, "in_r²SCAN": {"with_no_vacancy": {"distance_from_the_site_Å": 0.3, "neighbours": {"C": {"count": 4, "shortest_Å": 2.21, "mean_Å": 2.35}, "Ta": {"count": 8, "shortest_Å": 2.76, "mean_Å": 3.11}}, "charge_e": -0.06, "volume_Å³": 18.2, "moment_μB": 0.0}, "at_the_start": {"neighbours": {"C": {"count": 2, "shortest_Å": 2.05, "mean_Å": 2.11}, "Ta": {"count": 6, "shortest_Å": 2.86, "mean_Å": 3.17}}, "charge_e": 0.04, "volume_Å³": 20.8, "moment_μB": 0.0, "atoms_near": "C 0.89 -1.47 1.12; C -1.15 1.51 -1.06; C -1.47 -1.99 -0.88; Ta -2.56 -0.15 -1.27; Ta 0.49 2.76 -0.65; C 2.33 1.71 -0.55; Ta 0.29 -2.99 -0.09; C -1.92 1.66 2.03; C 0.85 -0.37 -3.18; Ta -0.56 -1.92 -2.73; Ta -0.68 1.07 -3.19; Ta -0.76 0.38 3.37; C -2.12 -1.34 2.46; Ta 2.26 1.03 -2.51; C 1.13 1.57 2.97"}, "at_the_top": {"neighbours": {"C": {"count": 2, "shortest_Å": 2.06, "mean_Å": 2.11}, "Ta": {"count": 6, "shortest_Å": 2.88}}, "charge_e": 0.01, "volume_Å³": 21.1, "moment_μB": 0.0, "atoms_near": "C 0.83 -1.48 1.16; C -1.21 1.49 -1.00; C -1.54 -2.02 -0.84; Ta 0.38 2.79 -0.60; Ta -2.62 -0.19 -1.21; Ta 0.23 -3.00 -0.04; C 2.41 1.88 -0.33; C 0.80 -0.36 -3.11; C -1.98 1.64 2.08; Ta 2.20 1.02 -2.28; Ta -0.62 -1.93 -2.69; Ta -0.73 1.06 -3.12; C 1.05 1.54 3.00; Ta -0.82 0.36 3.42; C 1.11 -2.79 -1.94; C -2.18 -1.36 2.51"}, "moving_most_across_the_top": "C, 4.3 Å from the guest", "at_the_end": {"neighbours": {"C": {"count": 3, "shortest_Å": 2.12, "mean_Å": 2.3}, "Ta": {"count": 6, "shortest_Å": 3.05, "mean_Å": 3.21}}, "charge_e": -0.04, "volume_Å³": 22.8, "moment_μB": 0.0}, "jump_Å": 1.99, "neighbours_left_behind": 6, "other_atoms_that_moved_over_1_Å": [], "band": [[0.0, 0.0], [0.0, 0.03], [0.1, 0.07], [0.1, -0.17], [0.1, -0.59], [0.1, -0.67], [0.5, -0.49], [0.9, -0.36], [1.3, -0.8], [1.7, -1.18], [2.0, -1.28]], "other_bands'_tops_eV": ["0.33 (unfinished)"], "moved_with_spin": false, "rise_in_the_cell's_pressure_from_start_to_top_GPa": -0.21, "estimated_change_at_a_relaxed_volume_eV": {"barrier": 0.0}}, "notes_on_the_results": {"doubts": ["The motion across the top is chiefly that of other atoms, so the barrier of the hopping atom's own step may differ.", "At the end, a host atom lies over 1 Å from its place in the hop of the host's own atom."]}}, {"hop": 4, "cell": 3, "between_sites_of": "Ta", "no_barrier": "From both sites the guest relaxed to within 1 Å of one place, so it makes no hop between them.", "no_binding": "The guest's places with and without the vacancy are 1.2 Å apart, so the difference between two sites might count as binding.", "doubts": ["At the start, the guest lies over 1 Å from its place in the hop of the host's own atom."], "substitution_energy_eV": {"r²SCAN": 2.67, "PBEsol": 2.88, "RPBE": 2.55}, "barrier_of_the_host's_own_atom_eV": {"r²SCAN": 1.77, "PBEsol": 1.96, "RPBE": 1.72}, "vacancy's_formation_energy_with_no_guest_eV": {"r²SCAN": 3.44, "PBEsol": 4.07, "RPBE": 3.24}, "in_r²SCAN": {"with_no_vacancy": {"distance_from_the_site_Å": 0.6, "neighbours": {"C": {"count": 2, "shortest_Å": 2.24, "mean_Å": 2.25}, "Ta": {"count": 10, "shortest_Å": 2.78, "mean_Å": 3.19}}, "charge_e": -0.44, "volume_Å³": 20.8, "moment_μB": 0.0}, "at_the_start": {"neighbours": {"C": {"count": 2, "shortest_Å": 2.12, "mean_Å": 2.15}, "Ta": {"count": 6, "shortest_Å": 2.91, "mean_Å": 3.07}}, "charge_e": -0.27, "volume_Å³": 23.1, "moment_μB": 0.0}}}], "run_times": ["r²SCAN relaxations and elastic bands in our DFT code, for a hop into a vacancy, 4 runs (111 atoms): 25 to 54 s each on one H200.", "searches for lower electronic states, and single points in r²SCAN, PBEsol and RPBE, in our DFT code, 6 runs (111 to 112 atoms): 33 to 118 s each on one H200.", "a search for paths on the learned potential PET-MAD-S 1.6, 4 runs (111 atoms): 47 to 618 s each on 4 vCPUs (AMD EPYC, Intel Xeon).", "r²SCAN relaxations and elastic bands in our DFT code, for a hop into a vacancy, 4 runs (111 atoms): 209 to 3,431 s each on 16 vCPUs (AMD EPYC 9755, Intel Xeon, Intel Xeon Platinum 8259CL).", "searches for lower electronic states, and single points in r²SCAN, PBEsol and RPBE, in our DFT code, 8 runs (111 to 112 atoms): 821 to 8,513 s each on 16 vCPUs (AMD EPYC, AMD EPYC 9755, Intel Xeon, Intel Xeon 6975P-C).", "r²SCAN relaxations in our DFT code, of a guest on the host's site, 4 runs (112 atoms): 135 to 268 s each on 8 vCPUs (AMD EPYC).", "r²SCAN relaxation of an element's crystal in our DFT code, 2 runs (1 atoms): 7 to 11 s each on 8 vCPUs (AMD EPYC).", "PBEsol relaxation of an element's crystal in our DFT code, 2 runs (1 atoms): 7 to 8 s each on 8 vCPUs (AMD EPYC).", "RPBE relaxation of an element's crystal in our DFT code, 2 runs (1 atoms): 7 to 9 s each on 8 vCPUs (AMD EPYC).", "searches for lower electronic states, and single points in r²SCAN, PBEsol and RPBE, in our DFT code (112 atoms): 33 s on one H100."]}